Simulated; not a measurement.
{"formula": "C13H11ClN2O2", "space_group": "P-1", "property": "electric field gradients and quadrupole couplings", "method": {"name": "r²SCAN+rVV10", "program": "dft", "known_error": "In our tests on 74 crystals, 83 quadrupole couplings of various elements lay typically 10% from the measured ones, and within 25% four times in five, though small ones can be far off."}, "notes": ["The gradients are for atoms at rest. Vzz is the tensor's principal value of largest size. A coupling is the size of eQVzz/h, for the isotope's tabulated quadrupole moment Q (Stone, IAEA, INDC(NDS)-0833, 2021). A site's number counts its element's sites in the structure's order.", "Our tests had no ²H, and no ¹⁴N in a molecule. Where water or a CH₃, NH₃ or NH₄ group turns, a measured coupling is an average, and can be far smaller.", "The remaining notes are on the crystal's structure and ground state.", "In a crystal of molecules, the gap in r²SCAN+rVV10 was typically 35 to 45% narrower than by G₀W₀ in our tests."], "caution": "Some of these results are doubtful; see the notes after them.", "values": {"sites": {"C1": {"Vzz_1e21_V_per_m2": 1.18, "asymmetry": 0.49}, "C2": {"Vzz_1e21_V_per_m2": -3.18, "asymmetry": 0.92}, "C3": {"Vzz_1e21_V_per_m2": -2.89, "asymmetry": 0.92}, "C4": {"Vzz_1e21_V_per_m2": 2.05, "asymmetry": 0.5}, "C5": {"Vzz_1e21_V_per_m2": 0.95, "asymmetry": 0.93}, "C6": {"Vzz_1e21_V_per_m2": 2.2, "asymmetry": 0.04}, "C7": {"Vzz_1e21_V_per_m2": -2.67, "asymmetry": 0.18}, "C8": {"Vzz_1e21_V_per_m2": 3.87, "asymmetry": 0.22}, "C9": {"Vzz_1e21_V_per_m2": -3.45, "asymmetry": 0.84}, "C10": {"Vzz_1e21_V_per_m2": 3.26, "asymmetry": 0.54}, "C11": {"Vzz_1e21_V_per_m2": 2.4, "asymmetry": 0.29}, "C12": {"Vzz_1e21_V_per_m2": 2.65, "asymmetry": 0.28}, "C13": {"Vzz_1e21_V_per_m2": 2.9, "asymmetry": 0.06}, "H1": {"Vzz_1e21_V_per_m2": 3.1, "asymmetry": 0.2, "isotope": "2H", "quadrupole_coupling_size_MHz": 0.214, "highest_NQR_line_MHz": 0.171}, "H2": {"Vzz_1e21_V_per_m2": 2.71, "asymmetry": 0.04, "isotope": "2H", "quadrupole_coupling_size_MHz": 0.187, "highest_NQR_line_MHz": 0.143}, "H3": {"Vzz_1e21_V_per_m2": 2.78, "asymmetry": 0.04, "isotope": "2H", "quadrupole_coupling_size_MHz": 0.192, "highest_NQR_line_MHz": 0.146}, "H4": {"Vzz_1e21_V_per_m2": 2.79, "asymmetry": 0.06, "isotope": "2H", "quadrupole_coupling_size_MHz": 0.193, "highest_NQR_line_MHz": 0.148}, "H5": {"Vzz_1e21_V_per_m2": 2.79, "asymmetry": 0.09, "isotope": "2H", "quadrupole_coupling_size_MHz": 0.193, "highest_NQR_line_MHz": 0.149}, "H6": {"Vzz_1e21_V_per_m2": 2.9, "asymmetry": 0.07, "isotope": "2H", "quadrupole_coupling_size_MHz": 0.201, "highest_NQR_line_MHz": 0.154}, "H7": {"Vzz_1e21_V_per_m2": 2.86, "asymmetry": 0.05, "isotope": "2H", "quadrupole_coupling_size_MHz": 0.198, "highest_NQR_line_MHz": 0.15}, "H8": {"Vzz_1e21_V_per_m2": 2.28, "asymmetry": 0.21, "isotope": "2H", "quadrupole_coupling_size_MHz": 0.157, "highest_NQR_line_MHz": 0.126}, "H9": {"Vzz_1e21_V_per_m2": 2.85, "asymmetry": 0.03, "isotope": "2H", "quadrupole_coupling_size_MHz": 0.197, "highest_NQR_line_MHz": 0.149}, "H10": {"Vzz_1e21_V_per_m2": 2.89, "asymmetry": 0.05, "isotope": "2H", "quadrupole_coupling_size_MHz": 0.2, "highest_NQR_line_MHz": 0.152}, "H11": {"Vzz_1e21_V_per_m2": 2.98, "asymmetry": 0.07, "isotope": "2H", "quadrupole_coupling_size_MHz": 0.206, "highest_NQR_line_MHz": 0.158}, "O1": {"Vzz_1e21_V_per_m2": -13.0, "asymmetry": 0.66, "isotope": "17O", "quadrupole_coupling_size_MHz": 8.04, "highest_NQR_line_MHz": 2.25}, "O2": {"Vzz_1e21_V_per_m2": -14.8, "asymmetry": 0.39, "isotope": "17O", "quadrupole_coupling_size_MHz": 9.13, "highest_NQR_line_MHz": 2.67}, "N1": {"Vzz_1e21_V_per_m2": -7.45, "asymmetry": 0.37, "isotope": "14N", "quadrupole_coupling_size_MHz": 3.68, "highest_NQR_line_MHz": 3.11}, "N2": {"Vzz_1e21_V_per_m2": 3.25, "asymmetry": 1.0, "isotope": "14N", "quadrupole_coupling_size_MHz": 1.61, "highest_NQR_line_MHz": 1.6}, "Cl": {"Vzz_1e21_V_per_m2": 34.5, "asymmetry": 0.17, "Vzz_axis": "towards a neighbouring C", "isotope": "35Cl", "quadrupole_coupling_size_MHz": 68.1, "highest_NQR_line_MHz": 34.2}}}, "structure": {"cell": {"a": 4.857, "b": 9.79, "c": 12.407, "alpha": 104.82, "beta": 95.93, "gamma": 99.66}, "sites": [["C", "2i", 0.0144, 0.0459, 0.3591], ["C", "2i", 0.098, 0.3981, 0.7699], ["C", "2i", 0.1175, 0.3619, 0.9554], ["C", "2i", 0.155, 0.7305, 0.0818], ["C", "2i", 0.1612, 0.693, 0.2673], ["C", "2i", 0.1749, 0.8566, 0.6659], ["C", "2i", 0.2607, 0.7538, 0.5814], ["C", "2i", 0.2893, 0.7552, 0.189], ["C", "2i", 0.287, 0.8676, 0.7772], ["C", "2i", 0.3125, 0.7253, 0.3832], ["C", "2i", 0.4525, 0.6719, 0.6083], ["C", "2i", 0.4761, 0.7864, 0.8056], ["C", "2i", 0.4392, 0.3116, 0.2804], ["H", "2i", 0.0567, 0.2646, 0.5527], ["H", "2i", 0.1102, 0.0627, 0.6539], ["H", "2i", 0.171, 0.037, 0.302], ["H", "2i", 0.1258, 0.0828, 0.4451], ["H", "2i", 0.2092, 0.4544, 0.7176], ["H", "2i", 0.2469, 0.7808, 0.0221], ["H", "2i", 0.2886, 0.3742, 0.2588], ["H", "2i", 0.4218, 0.4953, 0.9035], ["H", "2i", 0.4962, 0.8253, 0.2165], ["H", "2i", 0.4408, 0.2004, 0.1074], ["H", "2i", 0.5196, 0.5976, 0.5406], ["O", "2i", 0.2566, 0.3894, 0.0514], ["O", "2i", 0.4263, 0.2517, 0.599], ["N", "2i", 0.1504, 0.7315, 0.4667], ["N", "2i", 0.2265, 0.4244, 0.8763], ["Cl", "2i", 0.1869, 0.9904, 0.8871]], "relaxed_in": "r²SCAN+rVV10", "starting_structure": "a measured one from the Crystallography Open Database"}, "ground_state": {"method": "r²SCAN+rVV10", "program": "dft", "energy_above_hull_meV_per_atom": 221, "magnetic_order": "none"}, "notes_on_the_results": {"notes": ["By Löwdin's projections, Cl's p orbital along the axis of Vzz holds 1.28 electrons, and the two across it 1.93 each on average. These counts move charge from anions to cations, so they compare only between sites with like neighbours, and to about 0.03 electron. In our tests such counts followed large changes of a gradient, but not always those of about 10%.", "Where the asymmetry is near 1, Vzz's sign and axis say little.", "The remaining notes are on the crystal's structure and ground state.", "Its volume ends 7% smaller than in the measured structure from which it began. The calculation leaves out thermal and zero-point expansion."]}, "run_times": {"this_property": ["r²SCAN+rVV10 single point with electric field gradients (58 atoms, 84 k-points): 26 s on 16 vCPUs (Intel Xeon).", "r²SCAN+rVV10 single point (58 atoms, 84 k-points): 41 s on 16 vCPUs (Intel Xeon).", "Together these used 18 vCPU-minutes."]}}